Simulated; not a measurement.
{"formula": "LiNb3O8", "space_group": "C2/c", "property": "band gap under pressure", "method": {"name": "r²SCAN, from cells of slightly less and more volume with the shape and atoms relaxed, at 0 K", "program": "dft", "known_error": "In our tests of r²SCAN on nine mostly stiff crystals without moments, the gap's dE/d ln V was on average 1.0 eV from the measured one and its dE/dP 7 meV per GPa, though a soft crystal's error per GPa can be many times that."}, "notes": ["The remaining notes are on the crystal's structure and ground state.", "In a wide-gap oxide of Ti, V, Nb, Ta, Mo or W, the gap in r²SCAN is typically 0 to 15% below the measured edge of absorption, by our tests."], "caution": "Some of these results are doubtful; see the notes after them.", "values": {"gap_slope_with_pressure_meV_per_GPa": null, "gap_slope_with_log_volume_eV": null, "least_direct_gap_slope_with_log_volume_eV": -1.03, "hydrostatic_bulk_modulus_GPa": 105}, "structure": {"cell": {"a": 9.47, "b": 11.601, "c": 5.021, "beta": 90.96}, "sites": [["Li", "4e", 0, 0.1607, 0.25], ["Nb", "4e", 0, 0.6622, 0.25], ["Nb", "8f", 0.237, 0.0908, 0.7494], ["O", "8f", 0.1154, 0.197, 0.6016], ["O", "8f", 0.1182, 0.3202, 0.074], ["O", "8f", 0.1311, 0.4363, 0.5779], ["O", "8f", 0.1469, 0.0493, 0.0656]], "relaxed_in": "r²SCAN", "starting_structure": "a guess, made by putting other elements into another crystal's structure, and relaxing or resizing it with learned potentials"}, "ground_state": {"method": "r²SCAN", "program": "dft", "energy_above_hull_meV_per_atom": 0, "band_gap_eV": 3.37, "magnetic_order": "none"}, "notes_on_the_results": {"notes": ["With 2% less and more volume (steps of 0.02 in ln V), and the shape and atoms relaxed, the pressure changes by +2.20 and −1.99 GPa, which is a bulk modulus of 105 GPa. Each 1% of volume changes a by 0.30%, b by 0.42% and c by 0.28%, and the angles too.", "The r²SCAN gap changes by +27 meV when squeezed and by −18 meV when stretched. Those make no single slope. The squeezed side alone gives a dE/d ln V of −1.36 eV and the stretched side −0.91, and neither counts as a result.", "The least direct gap changes by +24 meV when squeezed and by −17 meV when stretched, so its dE/d ln V is −1.03 eV and its dE/dP is 9.8 meV per GPa."]}, "run_times": {"this_property": ["r²SCAN relaxation in a fixed cell, 7 runs (24 atoms, 144 k-points): from 19 s (3 steps) to 38 s (8 steps) on 16 vCPUs (AMD EPYC), summing to 3.3 min.", "r²SCAN single point with band energies, 3 runs (24 atoms, 36 k-points, bands at 55 k-points): 8 to 11 s each on 16 vCPUs (AMD EPYC), summing to 29 s.", "Together these used 61 vCPU-minutes."]}}